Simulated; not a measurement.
{"formula": "Mg2Zr2CuAgAu2", "space_group": "P-4m2", "property": "orbital make-up of the electronic states", "method": {"name": "r²SCAN, with Löwdin's projections of the states", "program": "our DFT code", "known_error": "In our tests on 61 crystals, our DFT code and VASP agreed within 0.05 eV on a centre and 1 point on a share nine times in ten, but another choice of orbitals often changes a share by 10 to 60% of itself, and typically moves a centre by 0.1 eV, or by 0.3 for an early metal's d and 0.7 for a metal's p."}, "notes": ["Our DFT code projects the states on free atoms' orbitals, made orthogonal by Löwdin's method, and our own script averages over energy, so counts and shares are approximate.", "A shell's centre is the mean energy of the middle 80% of its filled states, over all its element's atoms, and its marks are the means around their 10% and 90% points. Its count includes its share of the bonds, so a formally empty shell has one too.", "Energies are from the Fermi level, and states are counted down to −12 eV, or −17 for Zr 4d. A shell may have gaps between its marks, so its centre is a mean and needn't be a level. Weight in a distant band can pull a mark far out, and the centre too.", "Densities of states are of both spins, and are converged to about 5%, except beside narrow peaks and in dips. Those at the Fermi level are averaged over about 0.1 eV, so beside a steep edge they take in its tail.", "The rest of the states lies in shells that aren't named, such as most elements' outer s, or in no orbital, as between the atoms. Most metals' empty p shells aren't projected on, so their neighbours' counts and shares take in part of that weight.", "These states are calculated without spin–orbit coupling, which would split Au 5d."], "values": {"filled_shells": {"Zr 4d": {"electrons_per_atom": 3.5, "centre_eV": -2.15, "lower_mark_eV": -5.7, "upper_mark_eV": -0.2}, "Cu 3d": {"electrons_per_atom": 9.7, "centre_eV": -2.99, "lower_mark_eV": -3.5, "upper_mark_eV": -2.4}, "Ag 4d": {"electrons_per_atom": 9.8, "centre_eV": -5.34, "lower_mark_eV": -6.1, "upper_mark_eV": -4.3}, "Au 5d": {"electrons_per_atom": 9.6, "centre_eV": -5.26, "lower_mark_eV": -6.0, "upper_mark_eV": -4.1}}, "states_at_the_fermi_level_per_eV_per_atom": 0.41, "mean_states_per_eV_per_atom_in_ranges_from_the_fermi_level": {"−1.5 to 0 eV": 0.55, "−0.3 to 0 eV": 0.62, "0 to 0.3 eV": 0.3, "0 to 1.5 eV": 0.4}, "shares_at_the_fermi_level_percent": {"Zr 4d": 61, "Au 5d": 5, "Cu 3d": 4, "Ag 4d": 2, "the rest": 28}, "states_at_the_fermi_level_per_eV_per_atom_of_its_element": {"Zr 4d": 1.01, "Cu 3d": 0.12, "Ag 4d": 0.078, "Au 5d": 0.077}}, "structure": {"cell": {"a": 4.669, "c": 6.641}, "sites": [["Mg", "2g", 0, 0.5, 0.2478], ["Zr", "2g", 0, 0.5, 0.7615], ["Cu", "1a", 0, 0, 0], ["Ag", "1c", 0.5, 0.5, 0.5], ["Au", "1b", 0.5, 0.5, 0], ["Au", "1d", 0, 0, 0.5]], "relaxed_in": "r²SCAN", "starting_structure": "a calculated one from the Open Quantum Materials Database"}, "ground_state": {"method": "r²SCAN", "program": "our DFT code", "energy_above_hull_meV_per_atom": 6, "magnetic_order": "none"}, "notes_on_the_results": {"notes": ["Within 1.5 eV of the Fermi level the density of states, per eV and atom and averaged over about 0.1 eV, is highest (1.09) at the upper end of that range. Within 1.5 eV of the Fermi level it is lowest (0.22) at +0.35 eV."]}, "run_times": {"this_property": ["Our DFT code, r²SCAN single point with density of states (8 atoms, 384 k-points, 1,960-point k-mesh for the density of states): 29 s on 16 vCPUs (AMD EPYC)."]}}